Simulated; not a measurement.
{"formula": "Mg3ScS4", "space_group": "Cmmm", "property": "magnetic moments under pressure", "method": {"name": "r²SCAN, from cells of slightly less and more volume with the shape and atoms relaxed, at 0 K", "program": "dft", "known_error": "In our tests of r²SCAN on three strongly magnetic metals, the net moment's fall with pressure was within 12% of the measured one in two of them, but three times too small in YFe₂, and in 29 crystals whose d ln m/d ln V was 1 or more, another meta-GGA found no magnetic order in half, and typically differed by a factor of two in the rest."}, "caution": "Some of these results are doubtful; see the notes after them.", "values": {"log_moment_slope_with_log_volume": null, "hydrostatic_bulk_modulus_GPa": 76.7}, "structure": {"cell": {"a": 7.451, "b": 10.471, "c": 7.304}, "sites": [["Mg", "4e", 0.25, 0.25, 0], ["Mg", "4f", 0.25, 0.25, 0.5], ["Mg", "4k", 0, 0, 0.2536], ["Sc", "4l", 0, 0.5, 0.236], ["S", "4g", 0.2396, 0, 0], ["S", "4h", 0.2479, 0, 0.5], ["S", "8n", 0, 0.2486, 0.2496]], "relaxed_in": "r²SCAN", "starting_structure": "a calculated one from the Alexandria database"}, "ground_state": {"method": "r²SCAN", "program": "dft", "energy_above_hull_meV_per_atom": 84, "magnetic_order": "antiferromagnetic"}, "notes_on_the_results": {"notes": ["With 2% less and more volume (steps of 0.02 in ln V), and the shape and atoms relaxed, in the same magnetic order, the pressure changes by +1.57 and −1.50 GPa, which is a bulk modulus of 76.7 GPa. Each 1% of volume changes a by 0.33%, b by 0.34% and c by 0.33%.", "The integral of the spin density's size, which is 0.10 μB per atom, changes by −17.52% when squeezed and by +6.92% when stretched. Those make no single slope, as where the spin state changes. The squeezed side alone gives a d ln m/d ln V of 8.76 and the stretched side 3.46, and neither counts as a result.", "The remaining notes are on the crystal's structure and ground state.", "The crystal's relaxation began in space group Cmmm with 8 atoms in the primitive cell, and didn't keep that symmetry.", "DFT often gives a metal weak moments that the real one lacks, so this one's may not be real.", "Against the structure on which the magnetic orders were first compared, the lowest one's relaxation shifts atoms by up to 0.10 Å.", "The ground state's Fermi level lies about 1.0 eV above a gap of about 2.5 eV, with 4 electrons between them for every 32 atoms."]}, "run_times": {"this_property": ["r²SCAN relaxation in a fixed cell, 6 runs (32 atoms, 180 k-points, spin-polarised): from 53 s (2 steps) to 2.3 min (4 steps) on 16 vCPUs, summing to 8.9 min."]}}